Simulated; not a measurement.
{"formula": "Ba2LaCu2TaO8", "space_group": "P4/mmm", "property": "surface energy and band edges", "of": {"face": "(1 0 2)", "terminations": ["0.5 O (out of LaO), with O at 0.58 Å and Ba at 1.29 Å beneath it as cut", "2 O, with Cu at 0.13 Å, LaO0.5 (out of LaO) at 0.83 Å and O at 1.41 Å beneath it as cut"]}, "method": {"name": "r²SCAN on a slab", "program": "dft"}, "notes": ["Those differ slightly, which adds to the error of any difference between the runs, and can by itself fail a check.", "The cut isn't flat, but goes round some atoms.", "The cut breaks 20.9 Ba–O (2.83 to 3.07 Å), 5.2 Cu–O (1.99 to 2.32 Å), 3.5 La–O (2.53 Å) and 1.7 Ta–O (1.99 Å) bonds per nm², for the two new faces together.", "The slab's two sides differ, so its energy and stress are their means, and any pair of numbers is in the order of the terminations.", "The slab is bare and stoichiometric. A learned potential (PET-OMat) chose its cut and starting positions, from which r²SCAN relaxed it, with its middle held.", "The values leave out spin–orbit coupling.", "The remaining notes are on the crystal's structure and ground state.", "r²SCAN can choose the wrong magnetic order, or give one to a crystal that really has none."], "caution": "Some of these results are doubtful; see the notes after them.", "structure": {"cell": {"a": 3.971, "c": 12.07}, "sites": [["Ba", "2g", 0, 0, 0.3055], ["La", "1a", 0, 0, 0], ["Cu", "2h", 0.5, 0.5, 0.1447], ["Ta", "1d", 0.5, 0.5, 0.5], ["O", "2e", 0, 0.5, 0.5], ["O", "2h", 0.5, 0.5, 0.3373], ["O", "4i", 0, 0.5, 0.1303]], "relaxed_in": "r²SCAN", "starting_structure": "a calculated one from the Materials Project", "slab": {"atoms": 112, "thickness_A": 13.3, "surface_cell": {"a": 7.94, "b": 14.45, "gamma": 90.0}}}, "values": {"mean_surface_energy_J_per_m2": null, "ionisation_energy_eV": null, "electron_affinity_eV": null}, "ground_state": {"method": "r²SCAN", "program": "dft", "energy_above_hull_meV_per_atom": 0, "magnetic_order": "antiferromagnetic"}, "notes_on_the_results": {"notes": ["More than 3.5 Å below the face, neighbouring atoms move 1.9 Å against each other as the slab relaxes, so it may no longer be a piece of this crystal. So its figures are unreliable, and none is given as a value.", "The remaining notes are on the crystal's structure and ground state.", "Without a U, the gap in r²SCAN of a compound with moments on an open d shell can be several times too narrow."], "on_the_method": {"known_error": "None applies, since it gives no value."}}, "run_times": {"this_property": ["The learned potential PET-OMat, first guess at the structure, which DFT may not use (28 atoms): 7 s on 4 vCPUs (Intel Xeon).", "The learned potential PET-OMat, screening and relaxations of candidate slabs, 6 runs: from 11 s (at most 96 atoms) to 14 min (at most 200 atoms, 7 faces) on 16 vCPUs, summing to 27 min.", "r²SCAN relaxation in a fixed cell, 5 runs (spin-polarised, cell with vacuum): from 8.1 min (112 atoms, 6 k-points, 7 steps) to 17 min (168 atoms, 9 k-points, 7 steps) on 16 vCPUs (AMD EPYC), summing to 58 min.", "r²SCAN relaxation in a fixed cell (112 atoms, 15 k-points, spin-polarised, cell with vacuum, 12 steps): 15 min on 32 vCPUs (AMD EPYC).", "r²SCAN single point, 13 runs (spin-polarised): from 14 s (28 atoms, 75 k-points) to 13 min (168 atoms, 8 k-points, cell with vacuum) on 16 vCPUs (AMD EPYC), summing to 45 min.", "r²SCAN single point, 3 runs (28 k-points, spin-polarised, cell with vacuum): from 8.9 min (112 atoms) to 32 min (168 atoms) on 32 vCPUs, summing to 50 min.", "r²SCAN single point with band energies, 2 runs (spin-polarised): 17 s (28 atoms, 75 k-points, bands at 1 k-point) and 22 min (168 atoms, 8 k-points, bands at 15 k-points, cell with vacuum) on 16 vCPUs (AMD EPYC).", "r²SCAN single point with band energies (28 atoms, 18 k-points, bands at 1 k-point, spin-polarised): 28 s on 4 vCPUs (AMD EPYC).", "HSE06 single point with band energies (28 atoms, 18 k-points, bands at 4 k-points, spin-polarised): 75 s on 16 vCPUs (AMD EPYC).", "HSE06 single point, with its SCF unconverged, 2 runs (112 atoms, 3 k-points, spin-polarised, cell with vacuum): 36 to 89 min each on 32 vCPUs (Intel Xeon).", "r²SCAN relaxation in a fixed cell, unfinished (168 atoms, 15 k-points, spin-polarised, cell with vacuum): 11 h on 32 vCPUs (AMD EPYC).", "r²SCAN single point, with its SCF unconverged (140 atoms, 12 k-points, spin-polarised, cell with vacuum): 4.9 h on 16 vCPUs (AMD EPYC).", "r²SCAN single point, 2 runs (140 atoms, spin-polarised, cell with vacuum): 3.8 h (35 k-points) and 4.6 h (12 k-points) on 32 vCPUs.", "Together these used 852 vCPU-hours.", "These runs were for 5 cuts of its faces together."]}}